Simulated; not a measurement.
{"formula": "KMgAuSe2", "space_group": "Cmme", "property": "effective masses", "method": {"name": "r²SCAN+rVV10 without spin–orbit coupling or phonons, as the bare bands' conductivity masses, averaged over each edge's carriers at 300 K", "program": "The DFT code and BoltzTraP2 26.3.1", "known_error": "In our tests against HSE06 with spin–orbit coupling, r²SCAN's mean masses were 8% off for the electrons of 12 semiconductors and 13% off for the holes of nine, which were mostly too light."}, "notes": ["A carrier's mass is the harmonic mean over directions.", "The distance to the next band is the least at one k-point, among the states within 0.1 eV of the edge.", "Spin–orbit coupling on its heavy atoms can change the masses markedly.", "Coordinates of k are in the reciprocal axes of the conventional cell.", "The remaining notes are on the crystal's structure and ground state.", "The gap in r²SCAN+rVV10 is typically 20 to 30% too narrow, by our tests.", "With spin–orbit coupling a gap in r²SCAN+rVV10 is usually too narrow, so it needn't be nearer the real one than the gap without."], "structure": {"cell": {"a": 6.426, "b": 14.112, "c": 5.847}, "sites": [["K", "4g", 0, 0.25, 0.2842], ["Mg", "4a", 0.25, 0, 0], ["Au", "4d", 0, 0, 0.5], ["Se", "8m", 0, 0.1198, 0.7985]], "relaxed_in": "r²SCAN+rVV10", "starting_structure": "a calculated one, made by putting other elements into a structure from the Materials Project or the Crystallography Open Database and relaxing it with the learned potential PET-OMat"}, "values": {"electron_mass_mₑ": 0.37, "electron_masses_by_direction_mₑ": {"along c": 0.31, "along b": 0.34, "along a": 0.49}, "electron_density_of_states_mass_mₑ": 0.59, "effective_density_of_conduction_states_at_300_K_per_cm3": 1.1e+19, "conduction_bottom_at": "near k = (0, 0, 0.1)", "distance_to_the_next_conduction_band_eV": 0.17, "hole_mass_mₑ": 0.9, "hole_masses_by_direction_mₑ": {"along a": 0.48, "along c": 1.5, "along b": 1.8}, "hole_density_of_states_mass_mₑ": 2.0, "effective_density_of_valence_states_at_300_K_per_cm3": 6.9e+19, "valence_top_at": "Γ", "distance_to_the_next_valence_band_eV": 0.0}, "ground_state": {"method": "r²SCAN+rVV10", "program": "dft", "energy_above_hull_meV_per_atom": 16, "magnetic_order": "none"}, "run_times": {"this_property": ["r²SCAN+rVV10 single point with band energies, 2 runs (10 atoms, 36 k-points): 9 s (bands at 1 k-point) and 16 s (bands at 42 k-points) on 4 vCPUs (Intel Xeon).", "r²SCAN+rVV10 single point with band energies, 5 runs (10 atoms, 36 k-points): from 10 s (bands at 251 k-points) to 17 s (bands at 320 k-points) on 16 vCPUs (Intel Xeon), summing to 58 s.", "BoltzTraP2, band interpolation and Boltzmann transport (10 atoms, 5 bands, 762 irreducible k-points): 17 s on 4 vCPUs (Intel Xeon).", "Together these used 18 vCPU-minutes."]}}